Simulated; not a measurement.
{"title": "the first reaction of F• near the Si–Si chain bond of (*Si)(*SiF)₂SiF, on Si(110), with one F on each top Si atom", "sort": "an etchant's first reaction at a bond", "process": "chemical etching, by neutral molecules or atoms in a vacuum, with no ions, light or solvent", "equation": "the surface + F(g) → F (on its neighbour Si58), with the surface's Si40–Si58 parted", "notation": "A star marks an atom that is bound to the rest of the solid, a dot a dangling bond, and (g) one molecule or atom in the gas.", "surface": "Si(110), with one F on each top Si atom. It was made from the H-ended face, with F in place of each H.", "molecules": ["F, fluorine atom"], "method": {"slab": "The slab was cut from the bulk crystal, with 5 atomic layers and an H-capped back. The lowest layer and its H are held. For this record DFT relaxed all but the 24 held atoms of the slab's 84 (Si₆₀H₁₂F₁₂), in a periodic cell of 11.53 by 10.87 Å at 90° (1.25 nm²) that is 25 Å high.", "dft": "Plane-wave PAW DFT, with a cutoff of 570 eV (around which the plane waves fade out), a 2×2 mesh of k-points shifted from Γ by 0.5 and 0.5 of a step, Gaussian smearing of 0.01 eV and a dipole correction. Each gas is one molecule in a box, at the same cutoff. Structures were converged on r²SCAN+rVV10's own forces, to 0.03 eV/Å unless a doubt says otherwise, by our optimiser, in which a learned potential only chooses the next point. Each energy is then a single point with a search for lower electronic states, magnetic ones included. The values in HSE06-D3(BJ), rev-vdW-DF2 and RPBE are such single points on r²SCAN+rVV10's structures, and not those methods' own minima or saddles. RPBE has no dispersion term, so can put a state that dispersion binds, as it does a large adsorbed molecule, far too high.", "search": "Paths were searched with the potential PET-MAD (PET-MAD-S 1.6, learned from r²SCAN without spin), with D3(BJ) added. From 3 choices of reacting atoms it relaxed 80 poses with the bonds half made, tried to climb from 2 of them to saddles, and drove the bonds from 10 other starts, and found 8 paths, repeats included. The choices were of these sorts: at the reacting atom; at its neighbour. One of the lowest paths was then tried in DFT. A lower path, or another reaction altogether, may exist. Any barrier between the gas and the path's start wasn't searched for in DFT. Beside those counts, a second search from 22 new starts, with another learned potential, offered DFT no further path. Paths that begin after some other reaction were refused.", "clusters": "A value “on a cluster” is the slab's in HSE06-D3(BJ), plus the named method's less HSE06-D3(BJ)'s on H15F2Si7, which is cut from each structure around the reacting atoms, with H on its 15 cut bonds. A gas is its own cluster. Those runs are the DFT code's, all-electron and scalar-relativistic, with the functionals in x2c-TZVPPall with added diffuse functions, and with no counterpoise correction. CCSD(T) is on restricted Hartree–Fock orbitals, with a frozen core and frozen natural orbitals, in x2c-TZVPPall, and MP2 adds the step to x2c-QZVPPall with diffuse functions, without extrapolating. Whatever the cluster leaves out, such as most of a molecule's binding by dispersion, stays the hybrid's. As a test of the cut, the change from r²SCAN+rVV10 to HSE06-D3(BJ) in the reaction energy differs by 0.03 eV between cluster and slab, or 1% of that value.", "zero_point_terms": "They are harmonic, from the vibrations of 6 atoms at and around the reacting bonds, with all the others held.", "warnings": "The optimiser's points go through the program's interface for dynamics, which can warn of a trajectory's energy whenever the search jumps to an unrelated structure. A real change of electronic state at a given structure shows against its single point, and is then listed as a doubt."}, "known_errors": ["For five abstractions of H from silanes and germane by H or Br atoms in the gas, whose measured activation energies are 0.03 to 0.22 eV, r²SCAN+rVV10 and HSE06-D3(BJ) gave no barrier, and CCSD(T) on r²SCAN+rVV10's paths was 67% too low, so all missed our mark. The highest step of one atom's removal didn't predict the measured activation energies of eight whole etches of Si and SiO₂, and missed our mark. Three of those, all by halogens or their atoms, had a stage for which no path to a stable product was found, and the other five were off by 0.8 eV on average (about 80%).", "In a random 44 steps with a whole barrier, a harder search from another seed moved that by a mean 0.04 eV (3%), and lowered no highest saddle by over 0.05 eV, but in two it found only a barrier 0.3 or 0.5 eV (5 or 48%) higher. Of eight with a partial or stray path, it lowered one by 1.05 eV (75% of those barriers' mean). Of 11 with no barrier, it gave a saddle in one. ", "Energies are electronic ones, extrapolated to no smearing, with no zero-point, thermal or entropy terms and no spin–orbit coupling. They hold for this slab and coverage, and the slab's size wasn't varied for this case.", "Only this bond was searched, so the etchant may react more easily at another. "], "doubts": ["Semilocal DFT spreads an unpaired electron too widely, which usually lowers a radical's barriers, and can remove them.", "Some of these results are doubtful; see the notes after them."], "reacting_bonds": {"mechanism_searched": "A search for the cleavage of just this bond found no path from the whole etchant and surface. So this one asked only for the radical's binding to either of its atoms, and the equation tells what followed.", "how_the_search_began": "at its neighbour", "bonds_to_form": ["Si58–F85"]}, "outcome": "No barrier was found along this path. DFT followed it downhill to the reacted state. It starts 0.23 eV below the reactants apart, with the gas's nearest atom 3.1 Å from one of the surface's.", "values": [{"quantity": "barrier from the path's start to its end", "definition": "No saddle was found, in r²SCAN+rVV10. The other methods didn't test that.", "eV": {"r²SCAN+rVV10": 0.0}}, {"quantity": "reaction energy", "definition": "The energy of the path's end less that of the reactants apart. It's negative where the step releases energy. The product is the minimum in which this path ends, and may not be the lowest.", "eV": {"r²SCAN+rVV10": -3.58, "CCSD(T) on a cluster": -3.42, "HSE06-D3(BJ)": -3.32, "rev-vdW-DF2": -3.67, "RPBE": -3.2, "ωB97M-V on a cluster": -3.45}, "agreement": "The slab's 3 methods with dispersion agree on the sign, and span 0.35 eV, or 10% of r²SCAN+rVV10's value. RPBE, without dispersion, has the same sign as r²SCAN+rVV10.", "zero_point_term_to_add_eV": {"r²SCAN+rVV10": 0.06}}], "states": {"about": "All of these are r²SCAN+rVV10's, unless a key names another method. An atom's number is its place in the cell, and a bonded neighbour is any atom within about 1.3 times the sum of the covalent radii, which at a saddle can be a mere contact. Energies count from the surface before the step, with any arriving gas far away. Bader's charges are left out where their basins were doubtful, and on a slab with covalent bonds between like atoms, where their signs can mislead. Löwdin's are on another scale, and are too positive by the electrons that their orbitals miss, as their mean shows. Atoms' moments are Hirshfeld's. A slab's gap and edges are those of the whole thin slab at its k-points, surface states and underside included, so they aren't the material's own. Those points omit Γ, so they can overstate even the slab's gap, and serve only to compare states. The dipole is the whole cell's, and is positive where its positive end is on top.", "in_order": [{"state": "the surface before the step", "is": "a minimum", "bonded_neighbours_Å": {"Si58": "F82 1.60, Si51 2.35, Si49 2.35, Si40 2.36"}, "loewdin_charges_e": {"Si58": 0.64, "mean of all atoms": 0.05}, "gap_eV": {"r²SCAN+rVV10": 1.99, "HSE06-D3(BJ)": 2.42}, "band_edges_from_the_vacuum_eV": {"r²SCAN+rVV10": {"highest_filled": -6.98, "lowest_empty": -5.0}, "HSE06-D3(BJ)": {"highest_filled": -7.35, "lowest_empty": -4.93}}, "dipole_e_Å": -1.2}, {"state": "the arriving gas", "is": "an atom of F", "bonded_neighbours_Å": {"F85": "none"}, "loewdin_charges_e": {"F85": 0.0, "mean of all atoms": 0.0}, "moments_muB": {"molecule": 1.0, "F85": 1.0}}, {"state": "the path's start", "is": "no minimum, but the point from which DFT's free relaxation began, as the potential's search placed it", "energy_eV": -0.23, "lengths_Å": {"Si58–F85": 3.62}}, {"state": "the path's end", "is": "a minimum", "energy_eV": -3.58, "lengths_Å": {"Si58–F85": 1.59}, "bonded_neighbours_Å": {"Si58": "F85 1.59, F82 1.60, Si51 2.36, Si49 2.36", "F85": "Si58 1.59"}, "loewdin_charges_e": {"Si58": 1.2, "F85": -0.45, "mean of all atoms": 0.05}, "moments_muB": {"cell": 1.0, "Si40": 0.5}, "gap_eV": {"r²SCAN+rVV10": 1.11, "HSE06-D3(BJ)": 1.47}, "dipole_e_Å": -1.24, "other_bonds_since_the_reactants": "Si40–Si58 parted"}]}, "structures": {"about": "Positions in Å of the reacting groups and the atoms that hold them, with the vacuum along +z. The minima and saddles are r²SCAN+rVV10's. The slab is periodic in its plane, so two bonded atoms may be printed a cell apart.", "the path's start": "Si40 7.69 6.76 12.99; Si49 5.77 4.07 14.93; Si51 9.61 4.07 14.93; Si58 7.69 5.42 14.95; F82 7.69 6.44 16.18; F85 7.68 4.23 18.36", "the path's end": "Si40 7.69 6.85 12.86; Si49 5.68 3.97 14.99; Si51 9.70 3.97 14.99; Si58 7.69 4.89 15.83; F82 7.69 6.49 15.78; F85 7.69 4.51 17.37"}, "notes_on_the_results": {"doubts": ["By the path's end, Si40–Si58 parted too. The search didn't ask for that, and the energies include it."]}, "run_times": ["r²SCAN+rVV10 relaxation, with the learned potential PET-MAD choosing the steps, 6 runs (84 to 85 atoms): 102 to 1,617 s each on 16 vCPUs (AMD EPYC, AMD EPYC 9755, Intel Xeon).", "r²SCAN+rVV10 single point, with a search for lower electronic states, 8 runs (84 to 85 atoms): 151 to 989 s each on 16 vCPUs (AMD EPYC, AMD EPYC 9755, Intel Xeon).", "search for the step's paths with the learned potential PET-MAD and D3(BJ), 2 runs (85 atoms): 248 to 851 s each on 16 vCPUs (AMD EPYC).", "starts for a second search with the learned potential PET-MAD and D3(BJ), 2 runs (85 atoms): 119 to 155 s each on 8 vCPUs (AMD EPYC).", "searches for saddles and their ends with a learned potential, and not DFT, 2 runs (85 atoms): 30 to 49 s each on one shared H100.", "r²SCAN+rVV10 relaxation of a molecule in the DFT code, with the learned potential PET-MAD choosing the steps (1 atoms): 19 s on 8 vCPUs (AMD EPYC).", "r²SCAN+rVV10 single point of a molecule in the DFT code, with a search for lower electronic states (1 atoms): 22 s on 8 vCPUs (AMD EPYC).", "r²SCAN+rVV10 search for saddles and their ends in the DFT code, with the learned potential PET-MAD choosing the steps, 3 runs (85 atoms): 1,384 to 12,372 s each on 16 vCPUs (AMD EPYC).", "search for the lowest product with the learned potential PET-MAD and D3(BJ) (85 atoms): 200 s on 16 vCPUs (AMD EPYC).", "rev-vdW-DF2 single point of a molecule in the DFT code, with a search for lower electronic states (1 atoms): 17 s on 8 vCPUs (AMD EPYC).", "RPBE single point of a molecule in the DFT code, with a search for lower electronic states (1 atoms): 8 s on 8 vCPUs (AMD EPYC).", "HSE06-D3(BJ) single point of a molecule in the DFT code, with a search for lower electronic states (1 atoms): 10 s on 8 vCPUs (AMD EPYC).", "rev-vdW-DF2 single point, with a search for lower electronic states, 3 runs (84 to 85 atoms): 76 to 135 s each on 16 vCPUs (AMD EPYC, Intel Xeon).", "RPBE single point, with a search for lower electronic states, 3 runs (84 to 85 atoms): 77 to 123 s each on 16 vCPUs (Intel Xeon).", "HSE06-D3(BJ) single point, with a search for lower electronic states, 3 runs (84 to 85 atoms): 16 to 19 s each on one H100.", "r²SCAN+rVV10 force constants by finite differences in the DFT code, 4 runs (84 to 85 atoms): 564 to 3,363 s each on 16 vCPUs (AMD EPYC, Intel Xeon).", "r²SCAN+rVV10 force constants by finite differences in the DFT code (1 atoms): 24 s on 8 vCPUs (AMD EPYC).", "single points of a molecule or a capped cluster in HSE06-D3(BJ), ωB97M-V, r²SCAN+rVV10, in a triple-zeta basis, in the DFT code, 3 runs (1 to 24 atoms): 3 to 74 s each on 8 vCPUs (AMD EPYC, Intel Xeon).", "CCSD(T) of a molecule or a capped cluster in a triple-zeta basis, with MP2 in a quadruple-zeta one, in the DFT code (23 atoms): 307 s on 16 vCPUs (Intel Xeon).", "CCSD(T) of a molecule or a capped cluster in a triple-zeta basis, with MP2 in a quadruple-zeta one, in the DFT code (1 atoms): 5 s on 8 vCPUs (AMD EPYC).", "CCSD(T) of a molecule or a capped cluster in a triple-zeta basis, with MP2 in a quadruple-zeta one, in the DFT code (24 atoms): 287 s on 32 vCPUs (AMD EPYC).", "search for open lines to the bond with the learned potential PET-MAD and D3(BJ) (85 atoms): 600 s on 16 vCPUs (Intel Xeon).", "r²SCAN+rVV10 search for a direct attack in the DFT code, with the learned potential PET-MAD choosing the steps, 8 runs (85 atoms): 1,180 to 4,076 s each on 16 vCPUs (AMD EPYC, Intel Xeon).", "search for an intact product with the learned potential PET-MAD and D3(BJ) (85 atoms): 245 s on 16 vCPUs (Intel Xeon)."]}